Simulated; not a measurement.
{"formula": "Ba2B10O17", "space_group": "P-1", "property": "the gap and the moments in a hybrid functional", "method": {"name": "a hybrid functional, starting from the crystal as relaxed in r²SCAN", "program": "dft", "settings": {"hybrid": "r2SCAN0"}, "run_in": "r²SCAN0", "as_run": ["The DFT code calculated the crystal as relaxed in r²SCAN, with no atom moved, in r²SCAN0, which has 25% exact exchange at every range, with the rest of exchange and correlation from r²SCAN."], "in_general": "Bands and any moments are made self-consistent in the hybrid from the ground state's magnetic order, with atoms held and without spin–orbit coupling. The less a crystal screens, the more exact exchange it needs. In our tests against 125 nonmagnetic solids' measured gaps, HSE06 was mostly nearer where PBE0 gave under 5 eV, which averaged 0.5 too wide. PBE0 was nearer above. Beyond 6.5 eV both fell short. The DFT code gives the levels and the moments, and our own scripts find the band edges among them."}, "notes": ["The DFT code calculated the crystal as relaxed in r²SCAN, with no atom moved, in r²SCAN0, which has 25% exact exchange at every range, with the rest of exchange and correlation from r²SCAN."], "structure": {"cell": {"a": 6.732, "b": 9.926, "c": 10.116, "alpha": 76.09, "beta": 82.74, "gamma": 72.88}, "sites": [["Ba", "2i", 0.2279, 0.4775, 0.2097], ["Ba", "2i", 0.2477, 0.0219, 0.278], ["B", "2i", 0.0142, 0.7686, 0.4742], ["B", "2i", 0.1356, 0.2497, 0.9798], ["B", "2i", 0.2164, 0.7069, 0.8839], ["B", "2i", 0.2365, 0.5045, 0.5308], ["B", "2i", 0.247, 0.1071, 0.6979], ["B", "2i", 0.2698, 0.9905, 0.9532], ["B", "2i", 0.2727, 0.7991, 0.6299], ["B", "2i", 0.3008, 0.3894, 0.7828], ["B", "2i", 0.3577, 0.2436, 0.4765], ["B", "2i", 0.5038, 0.729, 0.0108], ["O", "2i", 0.0509, 0.1337, 0.6602], ["O", "2i", 0.0706, 0.6654, 0.9774], ["O", "2i", 0.1343, 0.0976, 0.0087], ["O", "2i", 0.121, 0.6242, 0.4482], ["O", "2i", 0.1603, 0.3117, 0.8327], ["O", "2i", 0.1564, 0.7767, 0.7538], ["O", "2i", 0.1668, 0.2311, 0.4301], ["O", "2i", 0.1674, 0.8293, 0.5153], ["O", "2i", 0.2491, 0.498, 0.6675], ["O", "2i", 0.2949, 0.2629, 0.0552], ["O", "2i", 0.3216, 0.0087, 0.8155], ["O", "2i", 0.3642, 0.8659, 0.0396], ["O", "2i", 0.3462, 0.3953, 0.4693], ["O", "2i", 0.3976, 0.1577, 0.6145], ["O", "2i", 0.4157, 0.6702, 0.9194], ["O", "2i", 0.4742, 0.8022, 0.6258], ["O", "2i", 0.469, 0.374, 0.8519]], "relaxed_in": "r²SCAN", "starting_structure": "a measured one from the Crystallography Open Database"}, "values": {"band_gap_by_r²SCAN0_in_eV": 8.71}, "notes_on_the_results": {"notes": ["Band gap (r²SCAN0): 8.71 eV, indirect, from the zone-boundary point k = (0.5, 0, 0) to Γ. The least direct gap is 8.80 eV, at Γ. r²SCAN's own gap is 6.47 eV, and its least direct gap is 6.55 eV. Here k is in the reciprocal axes of the conventional cell."]}, "run_times": {"this_calculation": ["r²SCAN0 single point with band energies (58 atoms, 12 k-points, bands at 7 k-points): 69 s on 32 vCPUs (Intel Xeon)."]}}